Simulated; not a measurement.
{"formula": "ScPd5Ga", "space_group": "P4/mmm", "property": "plasma frequency and Fermi velocity", "method": {"name": "r²SCAN", "program": "The DFT code and BoltzTraP2 26.3.1", "known_error": "In our tests on 28 metals, its plasma frequencies missed the measured ones by 13% in the median and were mostly too high, most of all in the magnets Fe and FeSn, at 1.7 and 2.6 times the measured."}, "notes": ["BoltzTraP2 interpolated the bands from 180 irreducible k-points. The sums over the Fermi surface are at 300 K, without spin–orbit coupling. The plasma frequency is Drude's, unscreened. All electrons are taken to have one mean free path λ, which isn't calculated. Correlations that make electrons heavier are left out."], "values": {"plasma_frequency_eV": 4.45, "rms_fermi_velocity_1e5_m_per_s": 5.73, "resistivity_times_mean_free_path_1e-16_ohm_m2": 15.5, "lowest_plasma_frequency_eV": 4.41, "highest_plasma_frequency_eV": 4.53, "resistivity_times_mean_free_path_along_best_axis_1e-16_ohm_m2": 14.5, "resistivity_times_mean_free_path_along_worst_axis_1e-16_ohm_m2": 16.1}, "structure": {"cell": {"a": 4.018, "c": 6.938}, "sites": [["Sc", "1a", 0, 0, 0], ["Pd", "1c", 0.5, 0.5, 0], ["Pd", "4i", 0, 0.5, 0.2831], ["Ga", "1d", 0.5, 0.5, 0.5]], "relaxed_in": "r²SCAN", "starting_structure": "a calculated one from the Alexandria database"}, "ground_state": {"method": "r²SCAN", "program": "dft", "energy_above_hull_meV_per_atom": 47, "magnetic_order": "none"}, "notes_on_the_results": {"notes": ["The plasma frequency is 4.41 eV in the ab plane and 4.53 along c, with a root mean square of 4.45. On their own k-mesh, these sums have 0.37 states per eV and atom at the Fermi level.", "The resistivity times λ is 16.1 × 10⁻¹⁶ Ω m² in the ab plane and 14.5 along c, with a harmonic mean of 15.5."]}, "run_times": {"this_property": ["r²SCAN single point with band energies, 2 runs (7 atoms, 384 k-points): 15 s (bands at 75 k-points) and 15 s (bands at 180 k-points) on 4 vCPUs (AMD EPYC).", "r²SCAN single point with band energies (7 atoms, 384 k-points, bands at 320 k-points): 9 s on 16 vCPUs (AMD EPYC).", "BoltzTraP2, band interpolation and Boltzmann transport, 2 runs (7 atoms, 5 bands): 9 s (75 irreducible k-points) and 10 s (180 irreducible k-points) on 4 vCPUs (AMD EPYC).", "Together these used 5.7 vCPU-minutes."]}}